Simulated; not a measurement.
{"formula": "LaAl12O19", "space_group": "P6_3mc", "property": "electric field gradients and quadrupole couplings", "method": {"name": "r²SCAN", "program": "dft", "known_error": "In our tests on 74 crystals, none a known magnet or with a U, 83 quadrupole couplings lay typically 10% from the measured ones, but small ones can be far off, and in four salts with nearly degenerate d orbitals Fe's Mössbauer splittings were mostly 1.6 to 3 times too large."}, "notes": ["The gradients are for atoms at rest. Vzz is the tensor's principal value of largest size. A coupling is the size of eQVzz/h, for the isotope's tabulated quadrupole moment Q (Stone, IAEA, INDC(NDS)-0833, 2021). A site's number counts its element's sites in the structure's order.", "The remaining notes are on the crystal's structure and ground state.", "Without a U, r²SCAN can turn an insulating oxide or halide with moments into a metal.", "r²SCAN can give a metal moments that are too large, or that the real one lacks, and can choose the wrong order."], "caution": "Some of these results are doubtful; see the notes after them.", "values": {"sites": {"La": {"Vzz_1e21_V_per_m2": -5.93, "asymmetry": 0.08, "isotope": "139La", "quadrupole_coupling_size_MHz": 29.5, "highest_NQR_line_MHz": 6.33}, "Al1": {"Vzz_1e21_V_per_m2": 4.32, "asymmetry": 0.06, "Vzz_axis": "along c (towards a neighbouring O)", "isotope": "27Al", "quadrupole_coupling_size_MHz": 15.3, "highest_NQR_line_MHz": 4.59}, "Al2": {"Vzz_1e21_V_per_m2": -0.14, "asymmetry": 0.46, "Vzz_axis": "towards a neighbouring O", "isotope": "27Al", "quadrupole_coupling_size_MHz": 0.514, "highest_NQR_line_MHz": 0.148}, "Al3": {"Vzz_1e21_V_per_m2": 1.06, "asymmetry": 0.12, "Vzz_axis": "along c (towards a neighbouring O)", "isotope": "27Al", "quadrupole_coupling_size_MHz": 3.75, "highest_NQR_line_MHz": 1.12}, "Al4": {"Vzz_1e21_V_per_m2": 0.49, "asymmetry": 0.06, "Vzz_axis": "at 43° to its shortest bond (to O)", "isotope": "27Al", "quadrupole_coupling_size_MHz": 1.75, "highest_NQR_line_MHz": 0.524}, "Al5": {"Vzz_1e21_V_per_m2": 0.33, "asymmetry": 0.29, "Vzz_axis": "along c", "isotope": "27Al", "quadrupole_coupling_size_MHz": 1.18, "highest_NQR_line_MHz": 0.347}, "Al6": {"Vzz_1e21_V_per_m2": 0.27, "asymmetry": 0.08, "Vzz_axis": "towards a neighbouring O", "isotope": "27Al", "quadrupole_coupling_size_MHz": 0.968, "highest_NQR_line_MHz": 0.29}, "Al7": {"Vzz_1e21_V_per_m2": 1.19, "asymmetry": 0.3, "isotope": "27Al", "quadrupole_coupling_size_MHz": 4.23, "highest_NQR_line_MHz": 1.25}, "Al8": {"Vzz_1e21_V_per_m2": 1.13, "asymmetry": 0.91, "isotope": "27Al", "quadrupole_coupling_size_MHz": 4.01, "highest_NQR_line_MHz": 1.07}, "O1": {"Vzz_1e21_V_per_m2": 1.99, "asymmetry": 0.28, "isotope": "17O", "quadrupole_coupling_size_MHz": 1.23, "highest_NQR_line_MHz": 0.365}, "O2": {"Vzz_1e21_V_per_m2": -1.2, "asymmetry": 0.27, "isotope": "17O", "quadrupole_coupling_size_MHz": 0.743, "highest_NQR_line_MHz": 0.22}, "O3": {"Vzz_1e21_V_per_m2": 3.41, "asymmetry": 0.1, "isotope": "17O", "quadrupole_coupling_size_MHz": 2.11, "highest_NQR_line_MHz": 0.633}, "O4": {"Vzz_1e21_V_per_m2": 3.75, "asymmetry": 0.08, "isotope": "17O", "quadrupole_coupling_size_MHz": 2.32, "highest_NQR_line_MHz": 0.696}, "O5": {"Vzz_1e21_V_per_m2": 3.66, "asymmetry": 0.11, "isotope": "17O", "quadrupole_coupling_size_MHz": 2.26, "highest_NQR_line_MHz": 0.678}, "O6": {"Vzz_1e21_V_per_m2": 3.37, "asymmetry": 0.05, "isotope": "17O", "quadrupole_coupling_size_MHz": 2.09, "highest_NQR_line_MHz": 0.626}, "O7": {"Vzz_1e21_V_per_m2": 4.33, "asymmetry": 0.2, "isotope": "17O", "quadrupole_coupling_size_MHz": 2.68, "highest_NQR_line_MHz": 0.798}, "O8": {"Vzz_1e21_V_per_m2": -3.51, "asymmetry": 0.56, "isotope": "17O", "quadrupole_coupling_size_MHz": 2.17, "highest_NQR_line_MHz": 0.618}, "O9": {"Vzz_1e21_V_per_m2": -3.3, "asymmetry": 0.75, "isotope": "17O", "quadrupole_coupling_size_MHz": 2.04, "highest_NQR_line_MHz": 0.563}}}, "structure": {"cell": {"a": 5.584, "c": 22.158}, "sites": [["La", "2b", "1/3", "2/3", -0.0001], ["Al", "2a", 0, 0, 0.0149], ["Al", "2a", 0, 0, 0.2513], ["Al", "2b", "1/3", "2/3", 0.2781], ["Al", "2b", "1/3", "2/3", 0.4416], ["Al", "2b", "1/3", "2/3", 0.5612], ["Al", "2b", "1/3", "2/3", 0.7244], ["Al", "6c", 0.1673, 0.8327, 0.8593], ["Al", "6c", 0.1692, 0.8308, 0.1438], ["O", "2a", 0, 0, 0.1019], ["O", "2a", 0, 0, 0.3968], ["O", "2b", "1/3", "2/3", 0.1956], ["O", "2b", "1/3", "2/3", 0.8069], ["O", "6c", 0.1545, 0.8455, 0.6985], ["O", "6c", 0.1557, 0.8443, 0.3023], ["O", "6c", 0.1815, 0.8185, 0.5022], ["O", "6c", 0.4968, 0.5032, 0.1028], ["O", "6c", 0.4969, 0.5031, 0.9002]], "relaxed_in": "r²SCAN", "starting_structure": "a calculated one from the Materials Project"}, "ground_state": {"method": "r²SCAN", "program": "dft", "energy_above_hull_meV_per_atom": 68, "magnetic_order": "ferromagnetic", "kind_of_order_is_decided_in_this_method": false}, "notes_on_the_results": {"notes": ["By Löwdin's projections, Al1's p orbital along the axis of Vzz holds 0.37 electrons, and the two across it 0.45 each on average; Al7's p orbital along the axis of Vzz holds 0.42 electrons, and the two across it 0.42 each on average; Al8's p orbital along the axis of Vzz holds 0.41 electrons, and the two across it 0.42 each on average. These counts move charge from anions to cations, so they compare only between sites with like neighbours, and to about 0.03 electron. In our tests an imbalance of under 0.2 electron followed the gradient poorly.", "At La, O1, O2, O3, O4, O5, O6, O7, O8 and O9, a coarser mesh of k-points may change the gradient by up to a quarter, or by 0.04 × 10²¹ V/m² where it is small.", "The gradients are those of the magnetic state, whose order, uneven filling of the orbitals or slight distortion can give a site a gradient or an asymmetry that the structure's symmetry forbids. Where it makes a site's atoms differ, the largest is given. Vzz runs from −0.98 to +1.13 at Al8, from +3.50 to +3.66 at O5, from +3.17 to +3.37 at O6, from +3.83 to +4.33 at O7 and from −3.30 to +3.19 at O9. An NQR line leaves out the hyperfine field of that order, which would split it.", "Where the asymmetry is near 1, Vzz's sign and axis say little.", "The remaining notes are on the crystal's structure and ground state.", "The magnetic order is undecided, since the lowest states are too close to rank with confidence.", "A distortion to a lower symmetry strains the crystal by up to 0.6% and shifts atoms by up to 0.08 Å, which is averaged out in the structure that is given.", "The ground state's Fermi level lies about 0.8 eV above a gap of about 5.7 eV, with 2 electrons between them for every 64 atoms."]}, "run_times": {"this_property": ["r²SCAN single point with electric field gradients, 2 runs (64 atoms, spin-polarised): 2.7 min (96 k-points) and 5.9 min (200 k-points) on 16 vCPUs.", "r²SCAN single point (64 atoms, 168 k-points, spin-polarised): 4.8 min on 16 vCPUs (AMD EPYC).", "Together these used 3.6 vCPU-hours."]}}